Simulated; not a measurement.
{"formula": "BaRhPdSb2", "space_group": "P4/nmm", "property": "Bader charges", "method": {"name": "r²SCAN, with Bader's analysis of the density", "program": "our DFT code", "known_error": "In our tests on over 100 crystals, our DFT code's and VASP's mean charges of an element differed by 0.01 e in the median, and by about 0.3 e at most, in perchlorates, where our DFT code's match a calculation with all the electrons."}, "notes": ["A Bader charge is not an oxidation state: in a salt it's usually smaller, and in an alloy it also counts how the atoms share the space.", "Our own script averages the atoms' charges, and gives any maximum of the density on a bond between two like atoms of a non-metal or metalloid to those atoms.", "Electrons between the atoms, as in an electride, count as an atom's unless the density has a maximum there.", "The values leave out spin–orbit coupling."], "caution": "The crystal's structure or ground state is in some doubt; see the notes after the results.", "values": {"mean_charges_e": {"Ba": 1.3, "Rh": -0.59, "Pd": -0.67, "Sb": -0.02}, "mean_basin_volumes_Å3": {"Ba": 25.6, "Rh": 21.8, "Pd": 22.5, "Sb": 25.2}}, "structure": {"origin_choice": 2, "cell": {"a": 4.697, "c": 10.887}, "sites": [["Ba", "2c", 0.25, 0.25, 0.2471], ["Rh", "2a", 0.75, 0.25, 0], ["Pd", "2c", 0.25, 0.25, 0.6294], ["Sb", "2b", 0.75, 0.25, 0.5], ["Sb", "2c", 0.25, 0.25, 0.8844]], "relaxed_in": "r²SCAN", "starting_structure": "a calculated one from the Open Quantum Materials Database"}, "ground_state": {"method": "r²SCAN", "program": "our DFT code", "energy_above_hull_meV_per_atom": 32, "magnetic_order": "none"}, "notes_on_the_results": {"notes": ["The remaining notes are on the crystal's structure and ground state.", "Another structure of this formula, one from OQMD in space group P4/nmm too but with its atoms arranged differently, lies 31 meV per atom below the crystal."]}, "run_times": {"this_property": ["Our DFT code, r²SCAN single point with Bader charges (10 atoms, 384 k-points): 28 s on 4 vCPUs (AMD EPYC)."]}}